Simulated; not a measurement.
{"formula": "GdBiO4", "space_group": "C2/c", "property": "relaxed structure and formation energy", "method": {"name": "r²SCAN", "program": "dft", "known_error": "On oxides and halides in our tests, it missed measured formation enthalpies by 0.07 eV per atom and volumes by 1% on average. Its competing phases and elements may have used any of our builds. Put on one zero, their energies agreed within 0.13 meV per atom in nine of ten, but about one magnetic run in fifty ended in another state."}, "notes": ["A learned potential took the relaxation's first steps, and DFT finished it. No distortion of lower symmetry was looked for, except any that an order of spins or orbitals brings, so the crystal may be unstable against one.", "The values with spin–orbit coupling rest on a further run, with no atom moved and the spins started along c. All the others leave it out. In our tests on four compounds of Pb, formation energies lay 0.12 eV per atom below measured enthalpies on average without the coupling, and 0.03 below with it.", "The hull is built from a list of measured and predicted phases of these elements, in the same method. Most of those were relaxed by a learned potential and then loosely by DFT, which in a few left the potential's cell as it was.", "Without spin–orbit coupling, which lowers free atoms of Tl, Pb, Bi and Po, the cohesive energy is too high.", "A label such as O1 counts that element's sites, in the structure's order.", "The formation energy is relative to ferromagnetic hcp Gd, rhombohedral Bi and O₂ molecules.", "The gap in r²SCAN is typically 20 to 30% too narrow, by our tests.", "r²SCAN can choose the wrong magnetic order, or give one to a crystal that really has none."], "values": {"formation_energy_eV_per_atom": -2.152, "energy_above_hull_meV_per_atom": 6, "cohesive_energy_eV_per_atom": 5.1, "band_gap_eV": 1.19, "gap_is_direct": false, "least_direct_gap_eV": 1.29, "density_g_per_cm3": 8.77, "volume_Å3_per_atom": 13.58, "magnetic_order": "antiferromagnetic", "kind_of_order_is_decided_in_this_method": true, "net_moment_μB_per_formula_unit": 0.0, "formation_energy_with_spin_orbit_eV_per_atom": -2.077, "band_gap_with_spin_orbit_eV": 1.22, "dimensions_of_bonding": 3, "is_polar": false, "nearest_neighbours_Å": {"Bi–O": 2.03, "Gd–O": 2.32}, "neighbours": {"Gd": "8 O at 2.32 to 2.58 Å", "Bi": "6 O (2 at 2.03, 2 at 2.10 and 2 at 2.34 Å)", "O1": "1 Bi at 2.03 Å and 2 Gd at 2.32 and 2.36 Å", "O2": "2 Bi at 2.10 and 2.34 Å and 2 Gd at 2.40 and 2.58 Å"}, "shortest_distances_of_other_pairs_Å": {"Bi–Bi": 3.48, "Gd–Bi": 3.65, "Gd–Gd": 3.77}, "lowest_mixture_of_other_formulas": [{"formula": "Gd3BiO7", "space_group": "P-1", "share_of_atoms": 0.611, "formation_energy_eV_per_atom": -2.914, "structure_is_by_analogy": true}, {"formula": "BiO2", "space_group": "C2/c", "share_of_atoms": 0.333, "formation_energy_eV_per_atom": -1.1, "structure_is_from": "the Materials Project"}, {"formula": "O2", "space_group": "C2/m", "share_of_atoms": 0.056, "formation_energy_eV_per_atom": -0.028, "structure_is_from": "the Materials Project"}], "energy_above_that_mixture_meV_per_atom": -4}, "structure": {"cell": {"a": 7.266, "b": 11.217, "c": 5.268, "beta": 130.63}, "sites": [["Gd", "4e", 0, 0.1359, 0.25], ["Bi", "4e", 0, 0.6015, 0.25], ["O", "8f", 0.1711, 0.2831, 0.6674], ["O", "8f", 0.2429, 0.4719, 0.2311]], "relaxed_in": "r²SCAN", "before_relaxation": {"source": "a guess, made by putting other elements into another crystal's structure, and relaxing or resizing it with learned potentials", "space_group": "C2/c", "cell": {"a": 7.248, "b": 11.215, "c": 5.271, "beta": 130.17}, "sites": [["Gd", "4e", 0, 0.137, 0.25], ["Bi", "4e", 0, 0.5998, 0.25], ["O", "8f", 0.1706, 0.2819, 0.6659], ["O", "8f", 0.2416, 0.4726, 0.2375]]}}, "notes_on_the_results": {"notes": ["Through its 8 O, Gd shares edges with 4 Gd and 4 Bi, and corners with 4 Bi. Through its 6 O, Bi shares edges with 4 Gd and 2 Bi, and corners with 4 Gd.", "The crystal lies 6 meV per atom above another structure of this formula, one built by analogy with a form of PrBiO₄, in space group P2_1/c. That structure has a formation energy of −2.158 eV per atom and 13.8 Å³ per atom, and is listed with 24 atoms in its primitive cell. On its own mesh of k-points, that structure's gap is 1.3 eV in r²SCAN (a full calculation may find another magnetic order, and a gap that differs by about 1 eV).", "The relaxed crystal is itself among the listed phases, one built by analogy with a form of SmBiO₄.", "The band gap is indirect, from the zone-boundary point k = (0, 1, 0) to Γ. The least direct gap lies at Γ. Here k is in the reciprocal axes of the conventional cell."]}, "run_times": {"relaxation_and_ground_state": ["The learned potential PET-OMat, first guess at the structure, which DFT may not use (12 atoms): 10 s on 4 vCPUs (AMD EPYC).", "r²SCAN single point, 8 runs (spin-polarised): from 11 s (12 atoms, 60 k-points) to 20 s (24 atoms, 30 k-points, light settings) on 4 vCPUs (AMD EPYC), summing to 1.8 min.", "r²SCAN single point, 8 runs (spin-polarised): from 6 s (24 atoms, 30 k-points, light settings) to 20 s (12 atoms, 224 k-points) on 16 vCPUs (AMD EPYC), summing to 78 s.", "r²SCAN relaxation (12 atoms, 128 k-points, spin-polarised, 7 steps): 19 s on 16 vCPUs (AMD EPYC).", "r²SCAN single point with band energies, 2 runs (12 atoms, 224 k-points, spin-polarised): 15 s (bands at 19 k-points) and 29 s (bands at 121 k-points) on 16 vCPUs (AMD EPYC).", "r²SCAN single point with band energies (12 atoms, 36 k-points, bands at 12 k-points, spin-polarised): 20 s on 4 vCPUs (AMD EPYC).", "r²SCAN+SOC single point with band energies (12 atoms, 36 k-points, bands at 12 k-points): 63 s on 16 vCPUs (AMD EPYC).", "Together these used 64 vCPU-minutes."]}}